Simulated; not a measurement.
{"formula": "MnMoO4", "space_group": "P2/c", "property": "relaxed structure and ground state", "method": {"name": "BLYP", "program": "dft", "in_general": "The crystal is relaxed with density functional theory in a plane-wave PAW code, using BLYP, a GGA functional, with spin. DFT starts from a learned potential's guess (PET-MAD or PET-OMat) where that lies near the starting structure, and from the starting structure too where the guess goes far. A few collinear magnetic orders are tried wherever a moment survives, and the relaxation keeps the starting symmetry unless such an order lowers it. All this is at 0 K, for perfectly ordered crystals, without zero-point energy, spin–orbit coupling, a Hubbard U or long-range dispersion forces.", "caveats": ["This is the dense wolframite form. The usual form is in C2/m, and is calculated apart."]}, "structure": {"cell": {"a": 4.779, "b": 5.867, "c": 5.022, "beta": 90.63}, "sites": [["Mn", "2e", 0, 0.1815, 0.25], ["Mo", "2f", 0.5, 0.6833, 0.25], ["O", "4g", 0.243, 0.1273, 0.5965], ["O", "4g", 0.2831, 0.3906, 0.0592]], "relaxed_in": "BLYP", "starting_structure": "a calculated one from the Materials Project", "before_relaxation": {"space_group": "P2/c", "cell": {"a": 4.749, "b": 5.729, "c": 4.951, "beta": 90.59}, "sites": [["Mn", "2e", 0, 0.182, 0.25], ["Mo", "2f", 0.5, 0.6852, 0.25], ["O", "4g", 0.2451, 0.1232, 0.6006], ["O", "4g", 0.2846, 0.3942, 0.0577]]}}, "values": {"volume_Å3_per_atom": 11.73, "density_g_per_cm3": 5.07, "formation_energy_eV_per_atom": -1.985, "band_gap_eV": 0.8, "least_direct_gap_eV": 0.88, "magnetic_order": "antiferromagnetic", "net_spin_moment_μB_per_formula_unit": 0.0, "largest_atomic_spin_moment_μB": 3.82}, "notes_on_the_results": {"notes": ["Relaxed MnMoO₄: space group P2/c, 12 atoms in the primitive cell, 11.73 Å³ per atom, 5.07 g/cm³", "Neighbours: Mn has 6 O (2 at 2.07, 2 at 2.11 and 2 at 2.29 Å) [MnO₆ octahedron, uneven bonds, angles 75 to 107°]. Mo has 6 O (2 at 1.82, 2 at 1.93 and 2 at 2.22 Å) [MoO₆ octahedron, uneven bonds, angles 74 to 105°]. O1 has 1 Mo at 1.82 Å and 2 Mn at 2.11 and 2.29 Å. O2 has 2 Mo at 1.93 and 2.22 Å and 1 Mn at 2.07 Å. The shortest Mn–Mn distance is 3.29 Å, Mo–Mo 3.31 Å and Mn–Mo 3.54 Å.", "Formation energy: −1.985 eV per atom, from α-Mn (space group I-43m, taken as ferrimagnetic, unlike the real metal), bcc Mo (space group Im-3m) and O₂ molecules.", "Magnetism: antiferromagnetic, with no net moment. Spins are parallel out to 4.50 Å, and opposed in all of the Mn–Mn pairs at 4.78 Å and in none at 5.02 Å. The spins form alternating (100) layers, 4.8 Å apart. The moments within atomic spheres, whose radii are about 0.4 of each atom's shortest bond and so grow with it, are Mn ±3.82 μB.", "This is the lowest state found from 14 collinear starts. On the structure relaxed from parallel spins, rougher runs with fewer k-points give the states these energies in meV per Mn, by the share of Mn–Mn pairs that are opposed: this order (none at 3.33 Å, none at 4.48 Å, all at 4.81 Å, all at 5.87 Å and none at 5.90 Å), −57; half at 3.33 Å, half at 4.48 Å, half at 4.81 Å, none at 5.87 Å and all at 5.90 Å, −54; half at 3.33 Å, half at 4.48 Å, half at 4.81 Å, none at 5.87 Å and none at 5.90 Å, −47; none at 3.33 Å, all at 4.48 Å, all at 4.81 Å, all at 5.87 Å and all at 5.90 Å, −47; all at 3.33 Å, none at 4.48 Å, all at 4.81 Å, none at 5.87 Å and all at 5.90 Å, −38; parallel, 0. With each relaxed and with the full k-points, this state lies 61 meV per Mn below parallel spins. The list leaves out further states, from −47 up.", "Band gap (BLYP): 0.80 eV, indirect. The least direct gap is 0.88 eV. That is in the zone of the magnetic cell, which is twice as large as the crystal's primitive cell and folds its bands."]}, "run_times": {"this_calculation": ["BLYP single point, 16 runs (spin-polarised): from 9 s (12 atoms, 90 k-points, light settings) to 21 s (12 atoms, 256 k-points) on 4 vCPUs (Intel Xeon), summing to 3.5 min.", "BLYP single point, 7 runs (spin-polarised): from 4 s (24 atoms, 48 k-points, light settings) to 15 s (48 atoms, 30 k-points, light settings) on 16 vCPUs, summing to 64 s.", "BLYP relaxation, 2 runs (spin-polarised): 10 s (12 atoms, 150 k-points, 8 steps) and 17 s (24 atoms, 72 k-points, 7 steps) on 16 vCPUs (AMD EPYC).", "BLYP single point with band energies, 3 runs (24 atoms, 128 k-points, spin-polarised): from 15 s (bands at 64 k-points) to 52 s (bands at 164 k-points) on 16 vCPUs (AMD EPYC), summing to 84 s.", "Together these used 61 vCPU-minutes."]}}